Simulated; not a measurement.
{"formula": "NaNpSn2Cl8", "space_group": "P-1", "property": "magnetic ordering temperature, exchange couplings and magnons", "method": {"name": "r²SCAN+U (U = 1 eV on Np) fit to collinear orders' energies, with a classical Monte Carlo", "program": "The DFT code and UppASD 6.0.2", "known_error": "Our tests had too few crystals with such spins to give its error."}, "notes": ["These values belong to the calculated collinear order, which may well not be the real one, and another order would have others.", "The couplings are from the energies of collinear orders, with the relaxed crystal held. 14 runs were made, in cells of up to 24 atoms. The k-meshes have 12 to 18 points.", "The Curie–Weiss temperature is much rougher than an ordering temperature, and can have the wrong sign where couplings compete.", "With the same couplings, quantum spins S would have mean-field and Curie–Weiss temperatures (S + 1)/S times as large as these classical ones.", "With a U the couplings and magnons may still be too strong. Classical spins order too low, which can hide that in the temperature.", "The remaining notes are on the crystal's structure and ground state.", "The ground state's moments on neptunium are the spins alone, without the orbital moments that spin–orbit coupling brings. The real moments on neptunium, and their order, may be quite different, or they may vanish.", "With spin–orbit coupling a gap in r²SCAN+U is usually too narrow, so it needn't be nearer the real one than the gap without.", "r²SCAN+U can choose the wrong magnetic order, or give one to a crystal that really has none."], "caution": "Some of these results are doubtful; see the notes after them.", "structure": {"cell": {"a": 6.235, "b": 6.635, "c": 8.781, "alpha": 89.59, "beta": 90.59, "gamma": 89.64}, "sites": [["Na", "1a", 0, 0, 0], ["Np", "1b", 0, 0, 0.5], ["Sn", "2i", 0.4863, 0.5011, 0.2386], ["Cl", "2i", 0.2067, 0.8174, 0.7459], ["Cl", "2i", 0.2562, 0.8764, 0.2616], ["Cl", "2i", 0.2497, 0.3367, 0.5449], ["Cl", "2i", 0.2753, 0.3352, 0.9618]], "relaxed_in": "r²SCAN+U (U = 1 eV on Np)", "starting_structure": "a calculated one from the Alexandria database"}, "values": {"curie_temperature_K": null}, "ground_state": {"method": "r²SCAN+U", "program": "dft", "energy_above_hull_meV_per_atom": 55, "magnetic_order": "ferromagnetic", "kind_of_order_is_decided_in_this_method": false}, "notes_on_the_results": {"notes": ["Because of the f moments of Np, none of the figures below is given as a value.", "They are fitted to E = −Σ J e·e over pairs of unit vectors, so a positive J favours parallel spins. There are 4 couplings, out to 9.1 Å, which take in those of longer bonds. Of the couplings, 1 is too small to tell from none, and taken as none. The fit misses the energies by 0.00 meV per spin, where those energies span 0.10 meV per spin. The spins are Np 4.0 μB, by the orders' net moments. Spin–orbit coupling is left out, and the functional describes the f moments of Np badly, so what follows may be far from the truth.", "The chief couplings in meV, each with the first atom's number of such neighbours: Np–Np 0.00 (2 at 6.23 Å), −0.01 (2 at 6.64 Å), +0.04 (2 at 9.08 Å).", "All of one atom's couplings add up to: Np +0.03 meV.", "Cooled in UppASD, the model ends in a spiral or canted state, 0.04 meV per spin below this order. That gain is 69.1% of the cooled state's energy. In that state the Np–Np pairs at 6.23 Å that are parallel in this order have a mean cosine of −1.00, and the Np–Np pairs at 6.64 Å that are parallel in this order have a mean cosine of −1.00.", "In a classical Monte Carlo (UppASD) the cooled state orders at 0.18 K, against 0.42 K in mean field. That state isn't the collinear order that was calculated. In one direction its order has next to no stiffness, since its layers or chains are hardly coupled or since couplings cancel, and a lone layer or chain of such spins never quite orders. So the Monte Carlo's figure is only an estimate: the temperature at which the order spreads across the finite sample that was simulated, or across one of its layers. Whether and where the real crystal orders would depend on its anisotropy and on quantum fluctuations, which are left out. The Curie–Weiss temperature is +0.13 K for these classical spins.", "The remaining notes are on the crystal's structure and ground state.", "The magnetic order is undecided, since the lowest states are too close to rank with confidence.", "The gap depends on the order: in r²SCAN+U and on the same k-points, another state, with opposed spins and no net moment, has a gap that is 0.08 eV wider."]}, "run_times": {"this_property": ["r²SCAN+U single point, 14 runs (24 atoms, spin-polarised): from 32 s (18 k-points) to 2.0 min (16 k-points) on 16 vCPUs, summing to 16 min.", "UppASD, classical Heisenberg Monte Carlo temperature scan with the model's ground state (1 spin and 3 couplings per cell, supercells of some thousands of spins): 59 s on 16 vCPUs (AMD EPYC).", "Together these used 4.4 vCPU-hours."]}}